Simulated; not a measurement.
{"formula": "RbI", "space_group": "Fm-3m", "property": "sound speeds, the Debye temperature, and rough estimates of the thermal conductivity", "method": {"name": "Christoffel's equation for sound, starting from the crystal as relaxed in r²SCAN+D4", "program": "dft", "run_in": "r²SCAN+D4", "by_quantity": ["Debye temperature, longitudinal speed of sound, transverse speed of sound: r²SCAN+D4, from the elastic constants"], "in_general": "The elastic constants, from strained cells in the ground state's own method, give the speeds and the Debye temperature. Cahill's model gives the conductivity of a glass, and Slack's formula a rough one for the crystal, with no scattering calculated and the anharmonicity guessed from Poisson's ratio. In our test on 51 measured crystals, with r²SCAN's elastic constants, Slack's was typically off by a factor of 2.6, either way. The ground state's own program gives the stresses. Our own scripts fit the elastic constants to them, and apply the published formulas."}, "structure": {"cell": {"a": 7.361}, "sites": [["Rb", "4a", 0, 0, 0], ["I", "4b", 0.5, 0.5, 0.5]], "relaxed_in": "r²SCAN+D4", "starting_structure": "a measured one from the Crystallography Open Database"}, "values": {"longitudinal_sound_speed_of_a_polycrystal_in_km/s": 2.34, "shear_sound_speed_of_a_polycrystal_in_km/s": 1.27, "Debye_mean_of_the_sound_speeds_in_km/s": 1.33, "highest_sound_speed_in_any_direction_in_km/s": 2.9, "lowest_sound_speed_in_any_direction_in_km/s": 0.91, "acoustic_impedance_of_a_polycrystal_in_MRayl": 8.3, "Debye_temperature_from_the_elastic_constants_in_K": 107, "least_lattice_thermal_conductivity_at_300_K_by_Cahill's_model_in_W/(m_K)": 0.2, "lattice_thermal_conductivity_at_300_K_by_Slack's_formula_in_W/(m_K)": 1.1}, "notes_on_the_results": {"notes": ["Sound, from the elastic constants by the DFT code's r²SCAN+D4: in a polycrystal 2.34 km/s lengthwise and 1.27 in shear, from a bulk modulus of 11.7 GPa, a shear modulus of 5.7 GPa and a density of 3.54 g/cm³. Its acoustic impedance is 8.3 MRayl.", "The three waves' speeds in km/s are 2.90, 0.91 and 0.91 along a. Over all directions they range from 0.91 to 2.90.", "Debye temperature: 107 K, from a mean speed of 1.33 km/s, which is over the single crystal's directions and weights the slowest waves most.", "Cahill's model gives 0.20 W/(m K) at 300 K for the conductivity that its lattice would have as a glass, which is roughly the least that it could have.", "Slack's formula gives 1.1 W/(m K) at 300 K, for 2 atoms in the primitive cell and a Grüneisen parameter of 1.71, which is only guessed from Poisson's ratio, 0.29. No scattering of phonons was calculated.", "A scan of these strained cells with the program dftd4 found no sharp step in D4."]}, "run_times": {"this_calculation": ["r²SCAN+D4 relaxation in a fixed cell for the elastic constants, 3 runs (2 atoms, 6×6×6 k-mesh, 1 step): 2 to 12 s each on 4 vCPUs, summing to 26 s.", "dftd4, D4 dispersion coefficients under strain (2 atoms): 1 s on 4 vCPUs (AMD EPYC).", "Together these used 1.8 vCPU-minutes."]}}